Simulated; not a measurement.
{"formula": "Rb3CaMg2F9", "space_group": "P-3m1", "property": "Bader charges", "method": {"name": "r²SCAN, with Bader's analysis of the density", "program": "our DFT code", "known_error": "In our tests on over 100 crystals, our DFT code's and VASP's mean charges of an element differed by 0.01 e in the median, and by about 0.3 e at most, in perchlorates, where our DFT code's match a calculation with all the electrons."}, "notes": ["A Bader charge is not an oxidation state: in a salt it's usually smaller, and in an alloy it also counts how the atoms share the space.", "Our own script averages the atoms' charges, and gives any maximum of the density on a bond between two like atoms of a non-metal or metalloid to those atoms.", "The remaining notes are on the crystal's structure and ground state.", "The gap of a halide in r²SCAN is typically 25 to 35% too narrow, by our tests."], "values": {"mean_charges_e": {"Rb": 0.89, "Ca": 1.66, "Mg": 1.8, "F": -0.88}, "mean_basin_volumes_Å3": {"Rb": 22.5, "Ca": 11.1, "Mg": 4.6, "F": 14.6}}, "structure": {"cell": {"a": 5.902, "c": 7.256}, "sites": [["Rb", "1a", 0, 0, 0], ["Rb", "2d", "1/3", "2/3", 0.331], ["Ca", "1b", 0, 0, 0.5], ["Mg", "2d", "1/3", "2/3", 0.8446], ["F", "3e", 0.5, 0, 0], ["F", "6i", 0.176, 0.824, 0.6818]], "relaxed_in": "r²SCAN", "starting_structure": "a calculated one from the Alexandria database"}, "ground_state": {"method": "r²SCAN", "program": "our DFT code", "energy_above_hull_meV_per_atom": 3, "magnetic_order": "none"}, "run_times": {"this_property": ["Our DFT code, r²SCAN single point with Bader charges (15 atoms, 240 k-points): 14 s on 4 vCPUs (Intel Xeon)."]}}